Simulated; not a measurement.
{"formula": "Na2TlCeBr6", "space_group": "R3", "property": "refractive index and optical absorption", "method": {"name": "r²SCAN+U by independent particles, moved to HSE06's gap, without excitons, local fields, phonons or spin–orbit coupling", "program": "dft", "known_error": "We have no test on magnets, and in our tests on 54 other crystals with direct gaps over 1.2 eV, it missed the refractive index measured below the gap by 3% on average."}, "notes": ["Spin–orbit coupling, which is left out, splits a partly filled f shell, and may change the gap and this spectrum markedly.", "The onsets share the error of HSE06's gap. We have no test on such magnets, and in our tests on 44 magnetic insulators of 3d metals HSE06 missed the measured gap by 0.7 eV on average.", "Coordinates of k are in the reciprocal axes of the conventional cell.", "The remaining notes are on the crystal's structure and ground state.", "In our tests on UO₂, CeO₂ and CeF₃, the gap in r²SCAN+U was about 1 to 3 eV too narrow (against the measured gaps in Chen and Kaltsoyannis, J. Phys. Chem. C 126, 11426, 2022; Lukens et al., Chemical Science, 2023; and Itoh et al., Journal of Luminescence, 2009).", "r²SCAN+U can choose the wrong magnetic order, or give one to a crystal that really has none."], "caution": "Some of these results are doubtful; see the notes after them.", "structure": {"cell": {"a": 7.614, "c": 20.669}, "sites": [["Na", "3a", 0, 0, 0], ["Na", "3a", 0, 0, 0.4874], ["Tl", "3a", 0, 0, 0.1991], ["Ce", "3a", 0, 0, 0.6818], ["Br", "9b", 0.0109, 0.3412, 0.7513], ["Br", "9b", 0.0177, 0.6123, 0.2558]], "relaxed_in": "r²SCAN+U (U = 1 eV on Ce)", "starting_structure": "a calculated one from the Alexandria database"}, "values": {"refractive_index_at_long_wavelengths": 1.71, "electronic_permittivity": 2.91, "refractive_index_at_589_nm": 1.73, "refractive_index_at_589_nm_by_polarisation": {"across c": 1.74, "along c": 1.72}, "birefringence_at_long_wavelengths": 0.01, "birefringence_at_589_nm": 0.01, "abbe_number": 41, "onset_of_direct_absorption_at_1_per_μm_eV": 5.39, "onset_above_band_gap_eV": 0.83, "onset_of_direct_absorption_at_10_per_μm_eV": 6.85, "direct_absorption_at_589_nm_per_μm": 0, "efficiency_of_an_ideal_solar_cell_0.5_μm_thick_by_direct_absorption_percent": 0.0}, "ground_state": {"method": "r²SCAN+U", "program": "dft", "energy_above_hull_meV_per_atom": 33, "magnetic_order": "ferromagnetic", "kind_of_order_is_decided_in_this_method": false}, "notes_on_the_results": {"notes": ["Every transition is moved up by 2.43 eV, which makes the least direct gap 4.57 eV, as in HSE06. That is also its band gap, to within 0.02 eV.", "The transition across r²SCAN+U's least direct gap, at the zone-boundary point k = (0, 0.5, 1), is forbidden or nearly so: its Kane energy 2|p|²/m is under 0.01 eV. No transition at that point up to 3.0 eV higher has a mean Kane energy of 1 eV.", "Direct absorption that is under 1 per μm, but can still matter in a thick piece, begins at the least direct gap of 4.57 eV.", "The polarisations' onsets lie close together: their spread, from where one reaches 1 per μm to where all do, is 0.01 eV.", "Up to 12 eV, the mean ε₂, smoothed by 0.1 eV, has peaks of 0.52 at 6.2 eV, 2.5 at 7.1 eV, 5.3 at 8.2 eV and 3.6 at 10.1 eV.", "The shift exceeds the gap that it corrects, so the strength of the absorption near the edge is uncertain. Where that absorption is strong, the index is uncertain too, even at long wavelengths. In a magnet one shift for all transitions is crude, and those within an ion's own shell, which colour many such crystals, are missing. With Tl, spin–orbit coupling could lower the edge by anything from almost nothing to about 1.2 eV, and no value from this spectrum is corrected for that. If p, d or f levels of Tl form a band edge, spin–orbit coupling mixes them, which can brighten a weak or forbidden transition, though not one that parity forbids. r²SCAN+U misplaces the f levels of Ce, so the transitions from or to them are unreliable.", "The remaining notes are on the crystal's structure and ground state.", "The magnetic order is undecided, since the lowest states are too close to rank with confidence. The spins lie 7.6 Å or more apart and hardly couple, so they would be paramagnetic at all but the lowest temperatures."]}, "run_times": {"this_property": ["HSE06 single point with band energies (10 atoms, 25 k-points, bands at 4 k-points, spin-polarised): 3.6 min on 16 vCPUs (Intel Xeon).", "r²SCAN+U single point with independent-particle optics, 2 runs (10 atoms, 128 k-points, spin-polarised): 39 s (1 k-point for the optics, 33 empty bands) and 3.7 min (72 empty bands, k·p interpolation between the k-points) on 16 vCPUs (Intel Xeon).", "Together these used 2.1 vCPU-hours."]}}